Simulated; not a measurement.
{"formula": "C10H10Cu2O12", "space_group": "P2_1/c", "property": "Bader charges", "method": {"name": "r²SCAN+rVV10, with Bader's analysis of the density", "program": "our DFT code", "known_error": "In our tests on over 100 crystals, our DFT code's and VASP's mean charges of an element differed by 0.01 e in the median, and by about 0.3 e at most, in perchlorates, where our DFT code's match a calculation with all the electrons."}, "notes": ["Sites are numbered by element in the order of the structure's list, and are given only where an element's atoms differ by 0.05 e or more.", "A Bader charge is not an oxidation state: in a salt it's usually smaller, and in an alloy it also counts how the atoms share the space.", "Our own script averages the atoms' charges, and gives any maximum of the density on a bond between two like atoms of a non-metal or metalloid to those atoms.", "The remaining notes are on the crystal's structure and ground state.", "r²SCAN binds monovalent Cu in oxides too weakly against divalent Cu and the metal, by about 0.1 eV for each Cu atom in our test against measurement. So it makes Cu₂O unstable against CuO and Cu, though the real one is stable.", "Without a U, the gap in r²SCAN+rVV10 of a compound with moments on an open d shell can be several times too narrow.", "r²SCAN+rVV10 can choose the wrong magnetic order, or give one to a crystal that really has none."], "caution": "The crystal's structure or ground state is in some doubt; see the notes after the results.", "structure": {"cell": {"a": 5.084, "b": 16.351, "c": 8.766, "beta": 115.3}, "sites": [["Cu", "4e", 0.027, 0.1672, 0.3709], ["H", "4e", 0.0649, 0.093, 0.6334], ["H", "4e", -0.0274, 0.69, 0.8505], ["H", "4e", 0.3753, 0.0531, 0.5529], ["H", "4e", 0.3882, 0.602, 0.636], ["H", "4e", 0.4127, 0.613, 0.9839], ["C", "4e", 0.0612, 0.083, 0.0315], ["C", "4e", 0.1042, 0.1732, 0.0563], ["C", "4e", 0.2164, 0.5573, 0.5779], ["C", "4e", 0.2811, 0.0253, 0.1097], ["C", "4e", 0.4148, 0.5507, 0.2771], ["O", "4e", 0.1134, 0.2128, 0.9367], ["O", "4e", 0.0451, 0.6419, 0.926], ["O", "4e", 0.1044, 0.2074, 0.1865], ["O", "4e", 0.2365, 0.499, 0.1841], ["O", "4e", 0.3896, 0.0909, 0.47], ["O", "4e", 0.3571, 0.6257, 0.2839]], "relaxed_in": "r²SCAN+rVV10", "starting_structure": "a measured one from the Crystallography Open Database"}, "values": {"mean_charges_e": {"Cu": 1.29, "H": 0.53, "C": 0.7, "O": -1.24}, "charges_of_unlike_sites_e": {"H1": 0.66, "H2": 0.66, "H3": 0.63, "H4": 0.08, "H5": 0.64, "C1": -0.01, "C2": 1.75, "C3": -0.01, "C4": 0.01, "C5": 1.74, "O1": -1.23, "O2": -1.24, "O3": -1.22, "O4": -1.29, "O5": -1.24, "O6": -1.21}, "mean_basin_volumes_Å3": {"Cu": 10.6, "H": 2.7, "C": 7.6, "O": 15.7}}, "ground_state": {"method": "r²SCAN+rVV10", "program": "our DFT code", "energy_above_hull_meV_per_atom": 126, "magnetic_order": "antiferromagnetic", "kind_of_order_is_decided_in_this_method": false}, "notes_on_the_results": {"notes": ["The basins leave out 5% of the cell, where the density is under 0.001 electrons per bohr³.", "The remaining notes are on the crystal's structure and ground state.", "The magnetic order is undecided, since the lowest states are too close to rank with confidence."]}, "run_times": {"this_property": ["Our DFT code, r²SCAN+rVV10 single point with Bader charges (68 atoms, 72 k-points, spin-polarised): 3.7 min on 16 vCPUs (AMD EPYC)."]}}